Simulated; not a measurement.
{"formula": "RbKB2Br8", "space_group": "R-3", "property": "spin–orbit splittings at the band edges", "method": {"name": "r²SCAN with spin–orbit coupling", "program": "dft", "known_error": "In our tests on 11 semiconductors with no atom heavier than tellurium, r²SCAN's split-off energies were typically 5% under the measured ones (in Carrier and Wei, arXiv:cond-mat/0403409), while its gaps are usually too narrow, and its spin splittings have had only one test against measurement (Sakano et al., arXiv:1205.3005)."}, "notes": ["The bands, and so the gap, were made self-consistent with spin–orbit coupling, with no atom moved.", "The crystal has an inversion, which with time reversal keeps every level twofold, so no band's spins are split.", "The remaining notes are on the crystal's structure and ground state.", "The gap of a halide in r²SCAN+rVV10 is typically 25 to 35% too narrow, by our tests."], "values": {"r²SCAN_gap_without_the_coupling_eV": 5.25, "r²SCAN_gap_with_the_coupling_eV": 5.13, "valence_top_at": "Γ", "conduction_bottom_at": "Γ", "valence_spin_splitting_meV": 0, "valence_spin_splitting_coefficient_α_eV_Å": 0, "conduction_spin_splitting_meV": 0, "conduction_spin_splitting_coefficient_α_eV_Å": 0}, "structure": {"cell": {"a": 6.638, "c": 28.656}, "sites": [["Rb", "3a", 0, 0, 0], ["K", "3b", 0, 0, 0.5], ["B", "6c", 0, 0, 0.2579], ["Br", "6c", 0, 0, 0.3281], ["Br", "18f", 0.0199, 0.4142, 0.4327]], "relaxed_in": "r²SCAN+rVV10", "starting_structure": "a calculated one from the Alexandria database"}, "ground_state": {"method": "r²SCAN+rVV10", "program": "dft", "energy_above_hull_meV_per_atom": 1, "magnetic_order": "none"}, "notes_on_the_results": {"notes": ["Without the coupling, neither edge is a threefold level that lies clear of the other bands, so no split-off energy is given."]}, "run_times": {"this_property": ["r²SCAN single point, 2 runs (12 atoms): 13 s (32 k-points) and 21 s (108 k-points) on 4 vCPUs (Intel Xeon).", "r²SCAN single point with band energies (12 atoms, 32 k-points, bands at 50 k-points): 8 s on 16 vCPUs (Intel Xeon).", "r²SCAN single point with band energies (12 atoms, 32 k-points, bands at 3 k-points): 6 s on 4 vCPUs (AMD EPYC).", "r²SCAN+SOC single point with band energies (12 atoms, 32 k-points, with a search for the band edges over many further k-points): 7 s on 16 vCPUs (AMD EPYC).", "Together these used 6.7 vCPU-minutes."]}}